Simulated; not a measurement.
{"formula": "Sr2LaPt4Sn3", "space_group": "P-4m2", "property": "Mössbauer parameters", "of": {"nucleus": "119Sn"}, "method": {"name": "r²SCAN", "program": "dft", "known_error": "In our tests its isomer shifts missed 27 measured ones by 0.12 mm/s on average, and its splittings were typically a quarter off, and too large for tin(II)."}, "notes": ["The parameters are for atoms at rest. Velocities are for the γ ray of 23.87 keV. The splitting has the sign of eQVzz, for the excited level's tabulated quadrupole moment Q of −132 mb (Stone, IAEA, INDC(NDS)-0833, 2021). A site's number counts its element's sites in the structure's order.", "The isomer shift is against CaSnO₃ or SnO₂, from the density at the nucleus by a straight line that is fitted to the measured shifts of 27 sites. How well it ranks similar crystals hasn't been tested.", "Spin–orbit coupling is left out, which can move the gradients at and beside Pt and Sn. In our tests it moved some heavy elements' by next to nothing, and Bi's in Bi₂Se₃ by over half."], "values": {"sites": {"Sn1": {"isomer_shift_mm_per_s": 1.77, "quadrupole_splitting_mm_per_s": -0.71, "Vzz_1e21_V_per_m2": 8.57, "asymmetry": 0, "Vzz_axis": "along c"}, "Sn2": {"isomer_shift_mm_per_s": 1.64, "quadrupole_splitting_mm_per_s": 0.41, "Vzz_1e21_V_per_m2": -4.94, "asymmetry": 0.24, "Vzz_axis": "along c (towards a neighbouring Pt)"}}, "mean_isomer_shift_mm_per_s": 1.68}, "structure": {"cell": {"a": 4.752, "c": 10.988}, "sites": [["Sr", "2g", 0, 0.5, 0.2792], ["La", "1a", 0, 0, 0], ["Pt", "1c", 0.5, 0.5, 0.5], ["Pt", "1d", 0, 0, 0.5], ["Pt", "2g", 0, 0.5, 0.8544], ["Sn", "1b", 0.5, 0.5, 0], ["Sn", "2g", 0, 0.5, 0.6158]], "relaxed_in": "r²SCAN", "starting_structure": "a calculated one from the Alexandria database"}, "ground_state": {"method": "r²SCAN", "program": "dft", "energy_above_hull_meV_per_atom": 75, "magnetic_order": "none"}, "notes_on_the_results": {"notes": ["By Löwdin's projections, Sn1's valence shell holds 1.38 s and 2.92 p electrons, of which the p orbital along the axis of Vzz holds 0.96 electrons, and the two across it 0.98 each on average; Sn2's valence shell holds 1.36 s and 2.83 p electrons, of which the p orbital along the axis of Vzz holds 0.96 electrons, and the two across it 0.93 each on average. These counts move charge from anions to cations, so they compare only between sites with like neighbours, and to about 0.03 electron. In our tests an imbalance of under 0.2 electron followed the gradient poorly. In a few test crystals an s electron was worth about +3.6 mm/s of shift, and a p electron −0.4."]}, "run_times": {"this_property": ["r²SCAN single point with electric field gradients, 2 runs (10 atoms): 18 s (768 k-points) and 31 s (1,620 k-points) on 16 vCPUs (AMD EPYC).", "r²SCAN single point (10 atoms, 384 k-points): 41 s on 4 vCPUs (AMD EPYC).", "Together these used 16 vCPU-minutes."]}}